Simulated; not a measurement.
{"material": "amorphous Ti₀.₈Al₀.₂O₁.₉ on GaN", "family": "amorphous insulators on GaN and silicon carbide", "design": {"channel": "GaN", "host": "Ti", "guest": "Al", "share": 0.2, "nitrogen": 0}, "what": "one cell of amorphous Ti₀.₈Al₀.₂O₁.₉", "formula": "Al8Ti32O76", "method": "Quenched from the melt with the learned potential PET-MAD, which also gave the vibrations, and relaxed with its cell in r²SCAN (our DFT code). The gap with vibrations is from one snapshot, so its difference from the gap at rest is noisy. A gap is at Γ. It passes over one filled level for every 20 anions, and up to as many empty ones that are spread over fewer than ten atoms. The number of empty levels that are passed over is 2 in r²SCAN, 1 in HSE06, and in dielectric-dependent PBE0 1 at rest and 2 in the snapshot. So those four gaps may not all end on the same level. With 1 empty level passed over in each, and the same filled ones, the gaps would be 3.46, 4.71, 5.32 and 4.81 eV. Our DFT code is version 0.2.0, and VASP is version 6.6.1, in our patched build r10. PET-MAD gives forces in two ways, as the gradient of its energy and by a quicker direct prediction, which needn't agree with it. This cell was quenched with the gradient, and the glasses in the method's own check against measurements with the direct forces. The optical permittivity is from r²SCAN in VASP.", "check_against_measurements": {"summary": "Barriers for holes were compared with 18 photoemission values from three groups, mostly of simple oxides on GaN. A change of insulator within one group's values was 0.63 eV off, against 1.03 eV for predicting no change, but among the metal oxides alone it was hardly better than predicting no change. Barriers for electrons failed the same check (1.6 eV off, no better than no change), and oxynitrides, the interface's own dipole and the other properties are unchecked.", "properties": {"barrier for holes": {"bar": "missed, with an error in a change of 0.63 eV, where 0.5 was allowed and predicting no change gives 1.03", "least_change_taken_as_resolved": "0.65 eV"}}, "failed": {"barrier for electrons": "an error in a change of 1.63 eV, against a bar of 0.50 and 1.60 for predicting no change"}}, "known_limit": "Against 12 measured cases on GaN and SiC, ten of this method's conduction edges were within about 0.8 eV, as often high as low. MgO's was about 3 eV too low, and that of an oxide of Al and Ti 1.5 eV too high. So a change in the barrier for electrons between insulators was no better than predicting none.", "caveats": ["By our own rule, a cell is partly crystallised if its cations' strongest Bragg peak is over half a perfect crystal's. Glassy ones have 0.15 to 0.4 of it, and some lie between.", "The hybrid's gaps of these glasses can miss those of real films by about 2 eV either way. Silica's is 9.9 eV against a measured 8.9 (Afanas'ev and Stesmans, 2000), and MgO's barriers on GaN are 2.3 eV for holes and 0.1 for electrons, against a measured 1.2 and 2.8 (Supardan and colleagues, 2019)."], "quench_ps": 14.1, "partly_crystallised": false, "density_g_cm3": 3.162, "optical_permittivity_zz": 4.278, "gap_ev": {"r2scan": 3.481, "hse06": 4.706, "dielectric_dependent_pbe0": 5.317, "dielectric_dependent_pbe0_with_vibrations": 4.905}, "cations": {"Al": {"anions_around": 4.5, "median_bond_angstrom": 1.799}, "Ti": {"anions_around": 5.156, "median_bond_angstrom": 1.89}}, "largest_force_left_ev_angstrom": 0.048, "structure_from_learned_potential": {"lattice_angstrom": [[11.665, 0.0, 0.0], [0.0, 11.665, 0.0], [0.0, 0.0, 11.665]], "sites_fractional": [["O", 0.8331, 0.4839, 0.2104], ["Ti", 0.2292, 0.9003, 0.753], ["O", 0.7086, 0.2344, 0.8], ["Ti", 0.6694, 0.2366, 0.4368], ["Ti", 0.273, 0.9973, 0.4515], ["O", 0.8508, 0.8027, 0.7325], ["O", 0.2825, 0.8712, 0.8943], ["Ti", 0.5498, 0.0235, 0.4058], ["Al", 0.3351, 0.7497, 0.5966], ["O", 0.1706, 0.7275, 0.0738], ["O", 0.5293, 0.6901, 0.0466], ["O", 0.155, 0.3226, 0.9341], ["O", 0.7114, 0.082, 0.4172], ["O", 0.6255, 0.6523, 0.8283], ["Ti", 0.8808, 0.8689, 0.0857], ["O", 0.866, 0.0239, 0.0817], ["O", 0.7641, 0.6208, 0.0024], ["Ti", 0.9681, 0.5271, 0.6406], ["O", 0.938, 0.8076, 0.9595], ["O", 0.4371, 0.518, 0.317], ["O", 0.9759, 0.1282, 0.2683], ["Ti", 0.2158, 0.398, 0.8152], ["O", 0.6814, 0.8618, 0.8812], ["Ti", 0.7161, 0.7782, 0.271], ["O", 0.124, 0.1159, 0.6985], ["O", 0.4516, 0.8072, 0.7005], ["Ti", 0.754, 0.9297, 0.7634], ["Al", 0.1038, 0.4339, 0.4247], ["O", 0.4099, 0.4159, 0.5309], ["Ti", 0.4181, 0.4163, 0.6859], ["O", 0.9465, 0.2256, 0.756], ["Al", 0.4809, 0.9549, 0.6861], ["Ti", 0.1291, 0.224, 0.3168], ["O", 0.9172, 0.9442, 0.3925], ["O", 0.2357, 0.7432, 0.7164], ["Ti", 0.81, 0.3113, 0.7059], ["O", 0.0745, 0.9118, 0.7858], ["O", 0.2261, 0.493, 0.1505], ["O", 0.8639, 0.0195, 0.8186], ["O", 0.0505, 0.5507, 0.5034], ["Ti", 0.2236, 0.222, 0.0314], ["O", 0.3956, 0.9787, 0.3474], ["Ti", 0.8293, 0.7596, 0.5641], ["O", 0.5159, 0.2115, 0.945], ["Ti", 0.4405, 0.8783, 0.2226], ["O", 0.2775, 0.8936, 0.5734], ["Ti", 0.3638, 0.5426, 0.4525], ["Ti", 0.1031, 0.7183, 0.4399], ["O", 0.5209, 0.976, 0.5425], ["O", 0.9992, 0.5539, 0.0487], ["O", 0.029, 0.6605, 0.7552], ["O", 0.946, 0.1414, 0.539], ["Ti", 0.5696, 0.1752, 0.8057], ["Ti", 0.3264, 0.9497, 0.0206], ["O", 0.5908, 0.897, 0.2949], ["O", 0.0945, 0.6784, 0.2898], ["O", 0.5972, 0.0222, 0.7566], ["O", 0.1287, 0.1949, 0.1507], ["O", 0.6644, 0.7492, 0.6156], ["Ti", 0.8676, 0.5999, 0.114], ["O", 0.2669, 0.2818, 0.2989], ["O", 0.9376, 0.3746, 0.6062], ["O", 0.1505, 0.8695, 0.3698], ["O", 0.2061, 0.5591, 0.9004], ["O", 0.8715, 0.7354, 0.1982], ["O", 0.7178, 0.2782, 0.5763], ["O", 0.7846, 0.9432, 0.5955], ["O", 0.7673, 0.7693, 0.413], ["O", 0.0298, 0.907, 0.182], ["Ti", 0.6588, 0.7365, 0.9724], ["Ti", 0.0443, 0.2325, 0.6141], ["Ti", 0.5046, 0.6123, 0.1799], ["O", 0.6007, 0.4285, 0.9358], ["O", 0.0493, 0.1136, 0.9585], ["O", 0.3422, 0.3007, 0.0938], ["O", 0.4623, 0.4674, 0.1203], ["O", 0.4693, 0.9298, 0.0771], ["O", 0.275, 0.907, 0.1663], ["Al", 0.3242, 0.1645, 0.6727], ["Ti", 0.8795, 0.3436, 0.2427], ["Ti", 0.8455, 0.032, 0.4886], ["Ti", 0.3303, 0.4153, 0.2272], ["O", 0.8901, 0.2714, 0.1049], ["O", 0.7225, 0.8351, 0.1012], ["O", 0.2943, 0.0931, 0.9818], ["O", 0.238, 0.48, 0.3769], ["O", 0.2535, 0.295, 0.7025], ["O", 0.7579, 0.2997, 0.3284], ["O", 0.8435, 0.6085, 0.5964], ["O", 0.3784, 0.3935, 0.8651], ["O", 0.3537, 0.0263, 0.7373], ["O", 0.0261, 0.3658, 0.3091], ["O", 0.2489, 0.6772, 0.4901], ["Ti", 0.1508, 0.5781, 0.0433], ["Al", 0.1748, 0.6094, 0.7588], ["Al", 0.0375, 0.9875, 0.3176], ["Ti", 0.0084, 0.0848, 0.8145], ["O", 0.5539, 0.4971, 0.7035], ["O", 0.3104, 0.1183, 0.5296], ["O", 0.464, 0.2382, 0.7018], ["O", 0.447, 0.6514, 0.5519], ["O", 0.1498, 0.0768, 0.3777], ["O", 0.0991, 0.4675, 0.7302], ["O", 0.79, 0.4506, 0.768], ["Ti", 0.555, 0.6795, 0.6792], ["Al", 0.9768, 0.79, 0.8121], ["O", 0.5278, 0.181, 0.401], ["O", 0.6423, 0.6459, 0.247], ["Al", 0.6579, 0.5036, 0.8217], ["Ti", 0.9676, 0.1381, 0.1054], ["Ti", 0.4734, 0.3626, 0.9844], ["Ti", 0.1475, 0.8048, 0.2073], ["O", 0.1203, 0.2939, 0.486], ["O", 0.9866, 0.7722, 0.527], ["O", 0.4094, 0.7296, 0.2385], ["O", 0.305, 0.5244, 0.7061]]}, "structure_after_r2scan": {"lattice_angstrom": [[11.441, -0.057, 0.134], [-0.057, 11.757, -0.435], [0.134, -0.435, 11.588]], "sites_fractional": [["O", 0.8153, 0.4757, 0.1863], ["Ti", 0.2455, 0.8938, 0.7602], ["O", 0.7155, 0.2508, 0.813], ["Ti", 0.6657, 0.2338, 0.4467], ["Ti", 0.2772, 0.9853, 0.4511], ["O", 0.8633, 0.8123, 0.7398], ["O", 0.3096, 0.8753, 0.8986], ["Ti", 0.5496, 0.0164, 0.4018], ["Al", 0.3429, 0.7495, 0.5928], ["O", 0.1805, 0.6837, 0.0778], ["O", 0.5175, 0.7487, 0.0895], ["O", 0.1568, 0.3645, 0.9458], ["O", 0.7139, 0.0803, 0.4167], ["O", 0.5946, 0.6748, 0.8516], ["Ti", 0.9148, 0.8487, 0.0938], ["O", 0.9011, 0.997, 0.066], ["O", 0.7424, 0.6211, 0.9844], ["Ti", 0.9542, 0.5345, 0.6429], ["O", 0.9544, 0.7797, 0.9602], ["O", 0.4292, 0.5205, 0.3149], ["O", 0.0051, 0.0976, 0.2516], ["Ti", 0.213, 0.3973, 0.8], ["O", 0.6823, 0.8781, 0.8968], ["Ti", 0.717, 0.7679, 0.2725], ["O", 0.0796, 0.0974, 0.6734], ["O", 0.4482, 0.8179, 0.7046], ["Ti", 0.7535, 0.9271, 0.7657], ["Al", 0.0947, 0.4276, 0.4326], ["O", 0.4456, 0.411, 0.5234], ["Ti", 0.446, 0.4202, 0.6817], ["O", 0.9432, 0.246, 0.7569], ["Al", 0.4857, 0.9599, 0.6832], ["Ti", 0.1288, 0.212, 0.3199], ["O", 0.9223, 0.9369, 0.3772], ["O", 0.2441, 0.7344, 0.7151], ["Ti", 0.8042, 0.3321, 0.7097], ["O", 0.0926, 0.9051, 0.7977], ["O", 0.1963, 0.4737, 0.162], ["O", 0.8552, 0.0343, 0.8203], ["O", 0.0473, 0.5532, 0.5087], ["Ti", 0.2049, 0.2393, 0.0254], ["O", 0.3988, 0.9683, 0.3405], ["Ti", 0.8314, 0.7658, 0.564], ["O", 0.5066, 0.2213, 0.934], ["Ti", 0.4499, 0.8725, 0.1975], ["O", 0.283, 0.8882, 0.5761], ["Ti", 0.3691, 0.5289, 0.4648], ["Ti", 0.1119, 0.7142, 0.4427], ["O", 0.5258, 0.9686, 0.5381], ["O", 0.9881, 0.5381, 0.0233], ["O", 0.0319, 0.6552, 0.7455], ["O", 0.9293, 0.1554, 0.5202], ["Ti", 0.5779, 0.1849, 0.7994], ["Ti", 0.3354, 0.9719, 0.0218], ["O", 0.595, 0.8879, 0.2894], ["O", 0.1059, 0.6625, 0.296], ["O", 0.6047, 0.0284, 0.754], ["O", 0.1119, 0.2298, 0.1482], ["O", 0.669, 0.7752, 0.6516], ["Ti", 0.8531, 0.5859, 0.0928], ["O", 0.2673, 0.2707, 0.2915], ["O", 0.9257, 0.3783, 0.6008], ["O", 0.1618, 0.8593, 0.3759], ["O", 0.2112, 0.5612, 0.8847], ["O", 0.8714, 0.7098, 0.194], ["O", 0.6986, 0.2863, 0.5925], ["O", 0.7977, 0.9429, 0.5961], ["O", 0.761, 0.766, 0.4186], ["O", 0.056, 0.8684, 0.1813], ["Ti", 0.6516, 0.7661, 0.9906], ["Ti", 0.0361, 0.2324, 0.6092], ["Ti", 0.4759, 0.6222, 0.1934], ["O", 0.5966, 0.4387, 0.9378], ["O", 0.051, 0.1479, 0.9519], ["O", 0.3404, 0.309, 0.0866], ["O", 0.4303, 0.5013, 0.101], ["O", 0.4805, 0.969, 0.0838], ["O", 0.2846, 0.9008, 0.1496], ["Al", 0.3357, 0.164, 0.672], ["Ti", 0.8629, 0.3507, 0.2494], ["Ti", 0.848, 0.0255, 0.481], ["Ti", 0.3137, 0.4129, 0.2275], ["O", 0.8637, 0.2442, 0.1298], ["O", 0.7414, 0.8329, 0.1118], ["O", 0.2749, 0.1035, 0.9867], ["O", 0.2389, 0.4623, 0.3916], ["O", 0.2258, 0.2616, 0.7148], ["O", 0.7435, 0.3159, 0.345], ["O", 0.8343, 0.6147, 0.5947], ["O", 0.3806, 0.3976, 0.8476], ["O", 0.3583, 0.0346, 0.7403], ["O", 0.0087, 0.3593, 0.3201], ["O", 0.2588, 0.6677, 0.4888], ["Ti", 0.1447, 0.5358, 0.0256], ["Al", 0.1801, 0.6016, 0.7443], ["Al", 0.0572, 0.9648, 0.3102], ["Ti", 0.9931, 0.1079, 0.8085], ["O", 0.5677, 0.5145, 0.7138], ["O", 0.3167, 0.1111, 0.5306], ["O", 0.4699, 0.2456, 0.6946], ["O", 0.458, 0.6477, 0.5598], ["O", 0.1616, 0.0673, 0.375], ["O", 0.0984, 0.4588, 0.7174], ["O", 0.7942, 0.4757, 0.7759], ["Ti", 0.5548, 0.6913, 0.6951], ["Al", 0.9906, 0.7888, 0.8122], ["O", 0.5258, 0.173, 0.4066], ["O", 0.628, 0.6437, 0.2461], ["Al", 0.6677, 0.5378, 0.8549], ["Ti", 0.9698, 0.1333, 0.1025], ["Ti", 0.4635, 0.3739, 0.9755], ["Ti", 0.1888, 0.768, 0.2082], ["O", 0.1196, 0.2889, 0.483], ["O", 0.9864, 0.7756, 0.5264], ["O", 0.3633, 0.7318, 0.2445], ["O", 0.3074, 0.506, 0.6827]]}, "run_times": ["r²SCAN and HSE06 on the channel's crystal in our DFT code (4 atoms): 11 s on 16 vCPUs (Intel Xeon).", "melt and quench of the insulator on the channel with PET-MAD, 10 runs (293 atoms): 1,345 to 2,714 s each on 16 vCPUs (AMD EPYC, Intel Xeon).", "r²SCAN relaxation of the stack in our DFT code, 10 runs (383 atoms): 422 to 1,247 s each on 16 vCPUs (AMD EPYC, Intel Xeon).", "melt, quench and vibrations of the glass with PET-MAD, on its energy's gradient, 6 runs (116 atoms): 3,878 to 4,154 s each on 4 vCPUs (AMD EPYC).", "r²SCAN relaxation of the glass in our DFT code, 6 runs (116 atoms): 166 to 371 s each on 16 vCPUs (AMD EPYC).", "levels of the glass in our DFT code, once with HSE06 and twice with dielectric-dependent PBE0, 6 runs (116 atoms): 384 to 989 s each on 16 vCPUs (AMD EPYC, Intel Xeon)."]}